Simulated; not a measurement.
{"formula": "Ca2ZnIn5", "space_group": "I4/mmm", "property": "plasma frequency and Fermi velocity", "method": {"name": "r²SCAN", "program": "The DFT code and BoltzTraP2 26.3.1", "known_error": "In our tests on 28 metals, its plasma frequencies missed the measured ones by 13% in the median and were mostly too high, most of all in the magnets Fe and FeSn, at 1.7 and 2.6 times the measured."}, "notes": ["BoltzTraP2 interpolated the bands from 641 irreducible k-points. The sums over the Fermi surface are at 300 K, without spin–orbit coupling. The plasma frequency is Drude's, unscreened. All electrons are taken to have one mean free path λ, which isn't calculated. Correlations that make electrons heavier are left out."], "structure": {"cell": {"a": 6.511, "c": 9.255}, "sites": [["Ca", "4c", 0, 0.5, 0], ["Zn", "2a", 0, 0, 0], ["In", "2b", 0, 0, 0.5], ["In", "8f", 0.25, 0.25, 0.25]], "relaxed_in": "r²SCAN", "starting_structure": "a calculated one from the Alexandria database"}, "values": {"plasma_frequency_eV": 6.44, "rms_fermi_velocity_1e5_m_per_s": 9.96, "resistivity_times_mean_free_path_1e-16_ohm_m2": 12.5, "lowest_plasma_frequency_eV": 6.3, "highest_plasma_frequency_eV": 6.51, "resistivity_times_mean_free_path_along_best_axis_1e-16_ohm_m2": 12.3, "resistivity_times_mean_free_path_along_worst_axis_1e-16_ohm_m2": 13.1}, "ground_state": {"method": "r²SCAN", "program": "dft", "energy_above_hull_meV_per_atom": 108, "magnetic_order": "none"}, "notes_on_the_results": {"notes": ["The plasma frequency is 6.51 eV in the ab plane and 6.30 along c, with a root mean square of 6.44. On their own k-mesh, these sums have 0.39 states per eV and atom at the Fermi level.", "The resistivity times λ is 12.3 × 10⁻¹⁶ Ω m² in the ab plane and 13.1 along c, with a harmonic mean of 12.5."]}, "run_times": {"this_property": ["r²SCAN single point with band energies, 2 runs (8 atoms, 6×6×6 k-mesh): 20 s (bands at 40 k-points) and 39 s (bands at 102 k-points) on 4 vCPUs (Intel Xeon).", "r²SCAN single point with band energies, 5 runs (8 atoms, 6×6×6 k-mesh): from 9 s (bands at 320 k-points) to 11 s (bands at 641 k-points) on 16 vCPUs (AMD EPYC), summing to 49 s.", "BoltzTraP2, band interpolation and Boltzmann transport, 4 runs (8 atoms, 6 bands): from 11 s (40 irreducible k-points) to 13 s (641 irreducible k-points) on 4 vCPUs (AMD EPYC), summing to 48 s.", "Together these used 20 vCPU-minutes."]}}